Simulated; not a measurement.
{"formula": "CuI", "space_group": "F-43m", "property": "relaxed structure and ground state", "method": {"name": "PBE0", "program": "dft", "in_general": "The crystal is relaxed with density functional theory in a plane-wave PAW code, using PBE0, a hybrid functional with a quarter of exact exchange, with spin. DFT starts from a learned potential's guess (PET-MAD or PET-OMat) where that lies near the starting structure, and from the starting structure too where the guess goes far. A few collinear magnetic orders are tried wherever a moment survives, and the relaxation keeps the starting symmetry unless such an order lowers it. All this is at 0 K, for perfectly ordered crystals, without zero-point energy, spin–orbit coupling, a Hubbard U or long-range dispersion forces. Here r²SCAN relaxes each crystal first and searches its magnetic orders. PBE0 then relaxes it again on a coarser k-mesh, and its energy is corrected to the usual mesh by the change that r²SCAN shows between the two. In HSE06, where we tested it, that leaves an error of about 2 meV per atom in an insulator, and up to 20 in a metal. Where both functionals give a crystal no moments and a gap of over 0.15 eV, and r²SCAN shows that the coarser mesh displaces its structure, that is corrected in the same way.", "caveats": ["Spin–orbit coupling, which is left out, may narrow this gap. In our tests on 207 iodides, pooled over methods from PBE and r²SCAN to hybrids and G₀W₀, it took 0.2 eV off the gap in the median, and up to 0.5."]}, "values": {"volume_Å3_per_atom": 28.23, "density_g_per_cm3": 5.6, "formation_energy_eV_per_atom": -0.394, "band_gap_eV": 3.27, "least_direct_gap_eV": 3.27, "magnetic_order": "none"}, "structure": {"cell": {"a": 6.09}, "sites": [["Cu", "4a", 0, 0, 0], ["I", "4c", 0.25, 0.25, 0.25]], "relaxed_in": "PBE0", "starting_structure": "a measured one from the Crystallography Open Database", "before_relaxation": {"space_group": "F-43m", "cell": {"a": 6.054}, "sites": [["Cu", "4a", 0, 0, 0], ["I", "4c", 0.25, 0.25, 0.25]]}}, "measured": ["Measured at an unlisted temperature: a = 6.054 Å (Hull and Keen, Physical Review B, 1994; COD 9013920). The relaxed volume is 1.8% larger."], "notes_on_the_results": {"notes": ["Relaxed CuI: space group F-43m, 2 atoms in the primitive cell, 28.23 Å³ per atom, 5.60 g/cm³", "Neighbours: Cu has 4 I at 2.64 Å [CuI₄ tetrahedron]. I has 4 Cu at 2.64 Å.", "Formation energy: −0.394 eV per atom, from fcc Cu (space group Fm-3m) and solid I₂ (space group Cmce).", "Magnetism: no moments.", "r²SCAN had relaxed the crystal to 27.31 Å³ per atom.", "Band gap (PBE0): 3.27 eV, direct, at Γ. Spin–orbit coupling, which is left out, may narrow this gap. In our tests on 207 iodides, pooled over methods from PBE and r²SCAN to hybrids and G₀W₀, it took 0.2 eV off the gap in the median, and up to 0.5. On this structure r²SCAN's gap is 1.57 eV, and direct."]}, "run_times": {"this_calculation": ["r²SCAN single point, 4 runs (2 atoms): from 2 s (9×9×9 k-mesh) to 4 s (5×5×5 k-mesh) on 4 vCPUs, summing to 13 s.", "r²SCAN relaxation (2 atoms, 6×6×6 k-mesh, 3 steps): 5 s on 4 vCPUs (Intel Xeon 6975P-C).", "PBE0 relaxation (2 atoms, 5×5×5 k-mesh, 4 steps): 13 s on 16 vCPUs (Intel Xeon).", "r²SCAN single point with band energies, 2 runs (2 atoms, 6×6×6 k-mesh): 2 s (bands at 45 k-points) and 2 s (bands at 2 k-points) on 4 vCPUs (Intel Xeon).", "PBE0 single point (2 atoms, 6×6×6 k-mesh): 5 s on 16 vCPUs (Intel Xeon).", "Together these used 6.3 vCPU-minutes."]}}